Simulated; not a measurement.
{"formula": "BaGaAlTe4", "space_group": "P4/nbm", "property": "doping limits", "method": {"name": "r²SCAN+rVV10 supercells of the charged native defects, at one k-point, corrected for their size, and set against HSE06's band edges", "program": "VASP 6.6.1, with our DFT code for the band edges and the permittivity, and pydefect 0.10.1 for the correction", "known_error": "Where two crystals' limits differed by 0.75 eV or more, the one with the lower value had reached the higher measured carrier density in 26 of 26 p-type pairs, mostly against three oxides, and 36 of 47 n-type ones, and in wide gaps the limits can be too hopeful by 0.7 eV or more."}, "notes": ["A limit is the Fermi level at which the first of these native defects costs nothing, and says nothing of whether a dopant dissolves or is shallow.", "The remaining notes are on the crystal's structure and ground state.", "The gap in r²SCAN+rVV10 is typically 20 to 30% too narrow, by our tests.", "With spin–orbit coupling a gap in r²SCAN+rVV10 is usually too narrow, so it needn't be nearer the real one than the gap without."], "structure": {"origin_choice": 2, "cell": {"a": 8.511, "c": 6.724}, "sites": [["Ba", "2a", 0.25, 0.25, 0], ["Ga", "2c", 0.75, 0.25, 0], ["Al", "2d", 0.75, 0.25, 0.5], ["Te", "8m", 0.0812, 0.9188, 0.2525]], "relaxed_in": "r²SCAN+rVV10", "starting_structure": "a calculated one, made by putting other elements into a structure from the Materials Project or the Crystallography Open Database and relaxing it with the learned potential PET-OMat"}, "values": {"host_band_gap_eV": 1.67, "p_type_limit_above_valence_band_eV": 0.11, "n_type_limit_below_conduction_band_eV": -0.38, "growth_for_these_limits": "the best for each doping"}, "ground_state": {"method": "r²SCAN+rVV10", "program": "our DFT code", "energy_above_hull_meV_per_atom": 0, "magnetic_order": "none"}, "notes_on_the_results": {"notes": ["The limits are from vacancies of Ba, Ga, Al and Te; interstitial Ba, Ga, Al and Te; the antisites Te on Ba, Te on Ga, Te on Al, Ba on Te, Ga on Te, Ga on Ba, Al on Te, Al on Ba and Ga on Al. Net charges are in brackets, with any spin. With its electrons paired, each is taken at its usual charges, or, if it has none, at growing charges of both signs, up to one that is too great for it, and beyond 4 only as far as its ions' full charges lead. Unpaired electrons are tried where one of those states has a level for them. A listed state needn't be the defect's stable one anywhere in the gap, and at a high charge may include carriers that the host traps beside it. The supercell has 56 atoms, and its images lie 13.4 Å apart. There, at one mean-value k-point, away from Γ, VASP relaxed 89 defect structures with PBEsol, and then, with r²SCAN+rVV10, each defect's best at each charge that it held. A relaxation stops, often at its first step in the second functional, once it is predicted to gain under 4 meV more in the first or 8 meV in the second, and that gain is counted. One that runs out of steps may have up to 50 meV left. The size correction (after Kumagai and Oba) uses a static permittivity of 9.3 to 11.8 by axis.", "Aligned by the mean electrostatic potential, HSE06's valence-band top lies 0.20 eV below r²SCAN+rVV10's, and its conduction-band bottom 0.17 eV above r²SCAN+rVV10's, whose gap is 1.29 eV with the supercell's settings. These values leave out spin–orbit coupling, which narrows the ground state's gap by 0.25 eV. The chemical potentials are bounded by the crystal's competing phases, calculated in our DFT code with r²SCAN+rVV10 at 0 K. Any lower form of its own formula is ignored.", "p-type limit: 0.11 eV, counted from the valence-band top into the gap. With the Fermi level there, interstitial Ba (2+) costs nothing. By HSE06's edges that is too near the edge to tell whether p-type doping is hindered. This is in the growth that favours p-type doping most, with chemical potentials, counted from the elements at 0 K, of −4.57 eV for Ba, −0.88 eV for Ga, −1.33 eV for Al and −0.05 eV for Te, in equilibrium with solid BaAl₂Te₄ from the Materials Project, solid Ga₂Te₅ from the Materials Project and solid Ga₂Te₃ from the Materials Project.", "In that growth, with the Fermi level at the valence-band top, the formation energies, in the order in which the donors would pin it, are −0.21 eV for interstitial Ba (2+), 0.28 eV for interstitial Ga (+), 0.66 eV for Te on Ga (2+, spin 1/2), 1.35 eV for interstitial Ga (3+), 1.38 eV for Te on Ga (3+), 1.40 eV for interstitial Al (3+), 0.97 eV for Te on Al (2+, spin 1/2), 1.51 eV for Te on Al (3+), 1.01 eV for Te on Ba (2+), 1.09 eV for the Te vacancy (2+), 1.14 eV for interstitial Al (2+, spin 1/2), 1.97 eV for Ga on Te (3+), 0.67 eV for Te on Ga (+), 2.71 eV for Ba on Te (4+), 0.71 eV for Te on Ba (+, spin 1/2), 3.67 eV for Al on Te (5+), 0.80 eV for Te on Al (+), 2.43 eV for Ba on Te (3+, spin 1/2), 2.60 eV for Al on Te (3+), 3.72 eV for Al on Te (4+, spin 1/2), 2.24 eV for Ga on Te (2+, spin 1/2), 2.45 eV for Ba on Te (2+), 3.12 eV for Al on Te (2+, spin 1/2), 1.60 eV for Ga on Ba (+), 1.62 eV for Al on Ba (+), 1.71 eV for the Te vacancy (+, spin 1/2), 2.75 eV for Ga on Te (+), 3.76 eV for Ba on Te (+, spin 1/2) and 3.80 eV for Al on Te (+). Where a defect costs more at a greater charge, by these energies it never takes that charge with the Fermi level in the gap. Interstitial Ba (2+) has 8 Te at 3.57 Å, 2 Ba at 3.93 Å and 4 Al at 4.24 Å.", "n-type limit: −0.38 eV, counted from the conduction-band bottom into the gap, and so inside the band. Only with the Fermi level there would the Ba vacancy (2−) cost nothing. This is in the growth that favours n-type doping most, with chemical potentials, counted from the elements at 0 K, of −3.59 eV for Ba, −0.20 eV for Ga, −0.65 eV for Al and −0.64 eV for Te, in equilibrium with solid BaAl₂Te₄ from the Materials Project, solid BaTe from the Materials Project and solid GaTe from the Materials Project.", "In that growth, with the Fermi level at the conduction-band bottom, the formation energies, in the order in which the acceptors would pin it, are 0.76 eV for the Ba vacancy (2−), 1.70 eV for the Ga vacancy (3−), 1.73 eV for the Al vacancy (3−), 0.83 eV for Ga on Ba (−), 1.85 eV for the Ga vacancy (2−, spin 1/2), 1.91 eV for the Al vacancy (2−, spin 1/2), 2.42 eV for interstitial Te (2−), 4.02 eV for Ga on Te (3−), 5.51 eV for Te on Ba (4−), 2.84 eV for Te on Ba (2−), 4.47 eV for Te on Ba (3−, spin 1/2), 3.10 eV for Ga on Te (2−, spin 1/2), 5.03 eV for Al on Te (3−), 1.99 eV for interstitial Te (−, spin 1/2), 3.99 eV for Al on Te (2−, spin 1/2), 2.02 eV for the Ba vacancy (−, spin 1/2), 2.27 eV for Te on Ba (−, spin 1/2), 2.69 eV for Ga on Te (−) and 3.71 eV for Al on Te (−). Where a defect costs more at a greater charge, by these energies it never takes that charge with the Fermi level in the gap. Around the Ba vacancy (2−), its 8 nearest Te (at first 3.59 Å away) move about 0.05 Å inwards, and its 4 nearest Ga (at first 4.26 Å away) move about 0.05 Å inwards.", "Interstitial Ga (2+), Te on Ba (4+), Te on Ba (3+), Ga on Te (5+), Ga on Te (4+) and Ga on Ba (2+) are left out, since each doesn't hold that charge here, and takes electrons from the valence band or from distant atoms. The Te vacancy (2−), the Te vacancy (−), Ba on Te (2−), Ba on Te (−), Ga on Al (2−) and Ga on Al (−) are left out, since each doesn't hold that charge here, and gives electrons to the conduction band or to distant atoms. Whether a defect holds a charge was tested only in PBEsol or r²SCAN, so a state that is left out might be held with the Fermi level between r²SCAN's band edge and HSE06's. Both limits lie beyond r²SCAN's own band edges, so such a state could pin the Fermi level sooner. A hole or an electron in a wide orbital that is made of a band's own states is taken to move with that band's edge from r²SCAN to HSE06. The formation energies above include that change, which is 0.40 eV for interstitial Ga (3+), 0.20 eV for Te on Ba (+, spin 1/2), 0.40 eV for Te on Ga (3+), 0.40 eV for Te on Al (3+), 0.20 eV for Te on Al (2+, spin 1/2), 0.20 eV for the Ba vacancy (−, spin 1/2), 0.17 eV for Te on Ba (3−, spin 1/2), 0.35 eV for Ga on Te (3−) and 0.35 eV for Al on Te (3−)."]}, "run_times": {"this_property": ["Our DFT code, r²SCAN single point, 2 runs (14 atoms): 13 s (24 k-points) and 21 s (72 k-points) on 4 vCPUs (AMD EPYC).", "Our DFT code, r²SCAN single point with band energies (14 atoms, 24 k-points, bands at 34 k-points): 16 s on 16 vCPUs (AMD EPYC).", "Our DFT code, r²SCAN single point with band energies, 2 runs (14 atoms, 24 k-points): 19 s (bands at 11 k-points) and 19 s (bands at 8 k-points) on 4 vCPUs (AMD EPYC).", "Our DFT code, HSE06 single point with band energies (14 atoms, 36 k-points, bands at 1 k-point): 3.0 min on 16 vCPUs (AMD EPYC).", "Our DFT code, r²SCAN single point with band energies (14 atoms, 54 k-points, bands at 4 k-points): 16 s on 4 vCPUs (AMD EPYC).", "Our DFT code, r²SCAN DFPT Γ-point phonons, permittivity and Born charges with their ground state (14 atoms, 54 k-points, further k-points of its own for the field's response): 78 s on 16 vCPUs (AMD EPYC).", "pydefect, finite-size charge corrections, 138 runs: 2 to 3 s each on 4 vCPUs, summing to 5.1 min.", "Its runs, timed or not, include those on the perfect crystal, and any on an element, but not those behind its hull of competing phases."]}}